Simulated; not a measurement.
{"formula": "C16H22N2O20P4Zn3", "space_group": "P-1", "property": "Bader charges", "method": {"name": "r²SCAN+rVV10, with Bader's analysis of the density", "program": "our DFT code", "known_error": "In our tests on over 100 crystals, our DFT code's and VASP's mean charges of an element differed by 0.01 e in the median, and by about 0.3 e at most, in perchlorates, where our DFT code's match a calculation with all the electrons."}, "notes": ["Sites are numbered by element in the order of the structure's list, and are given only where an element's atoms differ by 0.05 e or more.", "A Bader charge is not an oxidation state: in a salt it's usually smaller, and in an alloy it also counts how the atoms share the space.", "Our own script averages the atoms' charges, and gives any maximum of the density on a bond between two like atoms of a non-metal or metalloid to those atoms.", "The remaining notes are on the crystal's structure and ground state.", "The gap in r²SCAN+rVV10 is typically 20 to 30% too narrow, by our tests."], "structure": {"cell": {"a": 8.847, "b": 8.827, "c": 9.863, "alpha": 101.36, "beta": 109.01, "gamma": 109.37}, "sites": [["N", "2i", 0.4509, 0.6765, 0.0027], ["H", "2i", 0.0153, 0.6609, 0.072], ["H", "2i", 0.0467, 0.5349, 0.6328], ["H", "2i", 0.0873, 0.8101, 0.8552], ["H", "2i", 0.0993, 0.8531, 0.515], ["H", "2i", 0.1143, 0.2956, 0.223], ["H", "2i", 0.1277, 0.5958, 0.2171], ["H", "2i", 0.2999, 0.5056, 0.0743], ["H", "2i", 0.3378, 0.7582, 0.6779], ["H", "2i", 0.4003, 0.156, 0.0733], ["H", "2i", 0.4402, 0.2829, 0.8947], ["H", "2i", 0.4859, 0.881, 0.3869], ["Zn", "1a", 0, 0, 0], ["Zn", "2i", 0.2589, 0.2418, 0.5279], ["C", "2i", 0.0233, 0.6386, 0.1786], ["C", "2i", 0.0834, 0.8096, 0.3029], ["C", "2i", 0.1482, 0.4975, 0.8465], ["C", "2i", 0.1634, 0.5739, 0.737], ["C", "2i", 0.2974, 0.5539, 0.9811], ["C", "2i", 0.3243, 0.699, 0.7623], ["C", "2i", 0.4264, 0.4865, 0.4235], ["C", "2i", 0.4692, 0.7494, 0.8985], ["P", "2i", 0.086, 0.1053, 0.7357], ["P", "2i", 0.2823, 0.9676, 0.3015], ["O", "2i", 0.0028, 0.0777, 0.3779], ["O", "2i", 0.0131, 0.2348, 0.1217], ["O", "2i", 0.129, 0.7835, 0.4462], ["O", "2i", 0.1501, 0.1172, 0.9012], ["O", "2i", 0.2305, 0.0255, 0.1676], ["O", "2i", 0.2432, 0.2212, 0.7135], ["O", "2i", 0.2696, 0.3954, 0.4017], ["O", "2i", 0.379, 0.1098, 0.4576], ["O", "2i", 0.4041, 0.8765, 0.2862], ["O", "2i", 0.4706, 0.5541, 0.3354]], "relaxed_in": "r²SCAN+rVV10", "starting_structure": "a measured one from the Crystallography Open Database"}, "values": {"mean_charges_e": {"N": -1.36, "H": 0.35, "Zn": 1.43, "C": 0.27, "P": 3.61, "O": -1.39}, "charges_of_unlike_sites_e": {"H1": 0.09, "H2": 0.11, "H3": 0.59, "H4": 0.63, "H5": 0.64, "H6": 0.06, "H7": 0.16, "H8": 0.12, "H9": 0.22, "H10": 0.53, "H11": 0.67, "C1": 0.01, "C2": -0.61, "C3": 0.06, "C4": -0.03, "C5": 0.48, "C6": 0.0, "C7": 1.74, "C8": 0.47, "O1": -1.53, "O2": -1.21, "O3": -1.17, "O4": -1.53, "O5": -1.53, "O6": -1.5, "O7": -1.26, "O8": -1.51, "O9": -1.47, "O10": -1.24}, "mean_basin_volumes_Å3": {"N": 13.8, "H": 4.0, "Zn": 9.6, "C": 9.2, "P": 3.5, "O": 16.3}}, "ground_state": {"method": "r²SCAN+rVV10", "program": "our DFT code", "energy_above_hull_meV_per_atom": 178, "magnetic_order": "none"}, "run_times": {"this_property": ["Our DFT code, r²SCAN+rVV10 single point with Bader charges (67 atoms, 72 k-points): 68 s on 16 vCPUs (AMD EPYC)."]}}